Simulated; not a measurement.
{"formula": "CaZnSiO4·H2O", "space_group": "Cc", "property": "phonon spectrum", "method": {"name": "harmonic phonons by finite displacements in r²SCAN", "program": "The DFT code for the forces and phonopy 4.13 for the interpolation, with our own scripts for the force constants and sums", "known_error": "In our tests of r²SCAN on insulators without moments, the highest optical frequency at Γ, without any longitudinal shift, was typically 1.3% from the measured one (91 crystals) and the entropy at 298 K 1.2% (62), with nine in ten within about 6 and 4%, but one soft polar mode was 30% too low."}, "notes": ["The force constants are from frozen waves at 12 distinct wavevectors, on a superlattice that is at least 13 Å across.", "The LO–TO splitting is from Born charges and ε∞ found by perturbation theory with r²SCAN.", "The optical frequencies at Γ are without the shift of the longitudinal modes.", "The sums over the modes are given whether or not the crystal survives to each temperature, and leave out anharmonicity and thermal expansion.", "An instability between the calculated wavevectors could be missed, as could a weak one to a uniform strain.", "The Debye temperature is that of a Debye spectrum with the same mean frequency, and can lie far from the usual one, which rests on the sound waves.", "The dispersion's lines are in the reciprocal axes of the conventional cell, and run from Γ up to the wave that doubles the primitive cell. A point with * is interpolated, which is least sure for the lowest branches, and can make a real mode imaginary. At ζ = 0 the longitudinal modes have their shift for that direction.", "Wavevectors q are in the reciprocal axes of the conventional cell. After ≡ comes the shortest equivalent one.", "The remaining notes are on the crystal's structure and ground state.", "The gap in r²SCAN is typically 20 to 30% too narrow, by our tests."], "structure": {"cell": {"a": 5.111, "b": 15.859, "c": 5.413, "beta": 103.27}, "sites": [["Ca", "4a", 0, 0.0726, 0], ["Zn", "4a", 0.1545, 0.2495, 0.3603], ["H", "4a", 0.2994, 0.0826, 0.5793], ["H", "4a", 0.4717, 0.0125, 0.7533], ["Si", "4a", 0.1647, 0.3619, 0.8788], ["O", "4a", 0.2563, 0.4547, 0.8063], ["O", "4a", 0.2809, 0.3405, 0.1774], ["O", "4a", 0.293, 0.0418, 0.7153], ["O", "4a", 0.2911, 0.2927, 0.7068], ["O", "4a", 0.3365, 0.1438, 0.3112]], "relaxed_in": "r²SCAN", "starting_structure": "a measured one from the Crystallography Open Database"}, "values": {"has_imaginary_modes": false, "highest_frequency_cm-1": 3328, "optical_frequencies_at_gamma_cm-1": [96, 113, 130, 132, 145, 157, 174, 175, 202, 208, 213, 221, 226, 230, 238, 244, 254, 257, 269, 282, 292, 315, 325, 344, 351, 356, 387, 393, 405, 469, 477, 503, 518, 528, 554, 566, 579, 791, 798, 824, 837, 847, 853, 867, 870, 905, 921, 948, 964, 973, 1010, 1662, 1703, 2987, 2993, 3300, 3307], "highest_longitudinal_frequency_at_gamma_cm-1": 3328, "frequencies_at_zone_boundary_cm-1": {"q = (1, 0, 0) ≡ (0, 1, 0)": [71, 76, 77, 87, 101, 120, 130, 141, 153, 160, 178, 197, 203, 209, 218, 226, 236, 248, 250, 258, 267, 270, 298, 298, 313, 334, 344, 354, 368, 380, 394, 405, 468, 478, 507, 513, 557, 565, 569, 581, 792, 798, 833, 837, 848, 858, 871, 877, 910, 919, 969, 976, 978, 1038, 1662, 1704, 2988, 3013, 3308, 3316], "q = (1/2, 1/2, 0)": [78, 89, 107, 114, 125, 134, 140, 145, 167, 168, 178, 192, 201, 208, 218, 227, 228, 238, 239, 253, 261, 273, 285, 286, 327, 336, 338, 349, 356, 377, 392, 405, 492, 494, 516, 518, 532, 544, 575, 587, 782, 794, 822, 832, 851, 856, 882, 882, 931, 945, 950, 962, 978, 1005, 1665, 1707, 2982, 3038, 3299, 3305], "q = (1, 0, 1/2) ≡ (0, 1, 1/2)": [88, 88, 97, 97, 124, 124, 156, 156, 174, 174, 194, 194, 207, 207, 233, 233, 238, 238, 248, 248, 264, 264, 285, 285, 325, 325, 348, 348, 370, 370, 394, 394, 492, 492, 509, 509, 541, 541, 577, 577, 796, 796, 833, 833, 852, 852, 878, 878, 925, 925, 959, 959, 1006, 1006, 1684, 1684, 2991, 2991, 3312, 3312], "q = (0, 0, 1/2)": [89, 89, 117, 117, 123, 123, 156, 156, 172, 172, 188, 188, 204, 204, 226, 226, 239, 239, 250, 250, 258, 258, 291, 291, 328, 328, 348, 348, 372, 372, 394, 394, 486, 486, 512, 512, 544, 544, 575, 575, 797, 797, 838, 838, 848, 848, 878, 878, 925, 925, 969, 969, 999, 999, 1684, 1684, 2990, 2990, 3313, 3313], "q = (1/2, 1/2, 1/2)": [101, 109, 115, 123, 124, 135, 147, 151, 153, 164, 186, 192, 202, 206, 209, 215, 230, 242, 248, 252, 257, 271, 281, 289, 324, 325, 346, 352, 371, 374, 398, 422, 495, 501, 510, 519, 542, 543, 551, 570, 788, 790, 824, 832, 847, 857, 889, 910, 918, 936, 946, 969, 990, 999, 1688, 1689, 3001, 3001, 3307, 3309]}, "dispersion_cm-1": {"(ζ, 0, 0)": {"ζ = 0": [0, 0, 0, 96, 117, 130, 134, 146, 157, 175, 176, 202, 211, 213, 221, 228, 230, 238, 251, 257, 267, 269, 291, 292, 315, 337, 351, 355, 370, 387, 396, 405, 469, 477, 510, 518, 528, 557, 579, 599, 796, 798, 825, 837, 847, 853, 867, 879, 921, 948, 953, 972, 981, 1010, 1665, 1703, 2993, 3029, 3300, 3308], "ζ = 1/2*": [78, 89, 110, 112, 125, 133, 141, 144, 166, 168, 179, 192, 202, 206, 218, 228, 231, 234, 242, 252, 260, 274, 285, 286, 327, 334, 342, 345, 357, 377, 392, 405, 492, 494, 516, 518, 533, 544, 575, 587, 783, 793, 825, 830, 852, 855, 882, 882, 932, 940, 955, 961, 978, 1005, 1665, 1707, 2982, 3038, 3299, 3305], "ζ = 1": [71, 76, 77, 87, 101, 120, 130, 141, 153, 160, 178, 197, 203, 209, 218, 226, 236, 248, 250, 258, 267, 270, 298, 298, 313, 334, 344, 354, 368, 380, 394, 405, 468, 478, 507, 513, 557, 565, 569, 581, 792, 798, 833, 837, 848, 858, 871, 877, 910, 919, 969, 976, 978, 1038, 1662, 1704, 2988, 3013, 3308, 3316]}, "(0, ζ, 0)": {"ζ = 0": [0, 0, 0, 96, 113, 130, 132, 145, 158, 174, 178, 208, 213, 216, 221, 226, 234, 242, 244, 254, 260, 282, 284, 309, 318, 325, 344, 352, 356, 391, 393, 406, 469, 477, 503, 519, 554, 566, 567, 583, 791, 801, 824, 847, 848, 857, 870, 876, 905, 927, 964, 973, 982, 1038, 1662, 1704, 2987, 3013, 3307, 3318], "ζ = 1/2*": [41, 44, 63, 94, 107, 119, 132, 140, 160, 174, 183, 195, 207, 212, 220, 225, 235, 245, 249, 255, 263, 276, 290, 305, 315, 330, 346, 352, 360, 388, 393, 405, 469, 477, 505, 516, 555, 566, 568, 582, 792, 800, 827, 843, 848, 857, 871, 876, 907, 924, 966, 974, 981, 1038, 1662, 1704, 2988, 3013, 3308, 3317], "ζ = 1": [71, 76, 77, 87, 101, 120, 130, 141, 153, 160, 178, 197, 203, 209, 218, 226, 236, 248, 250, 258, 267, 270, 298, 298, 313, 334, 344, 354, 368, 380, 394, 405, 468, 478, 507, 513, 557, 565, 569, 581, 792, 798, 833, 837, 848, 858, 871, 877, 910, 919, 969, 976, 978, 1038, 1662, 1704, 2988, 3013, 3308, 3316]}, "(0, 0, ζ)": {"ζ = 0": [0, 0, 0, 96, 113, 130, 133, 147, 157, 175, 178, 202, 213, 213, 222, 227, 230, 238, 245, 255, 257, 269, 292, 315, 322, 329, 351, 354, 371, 387, 396, 405, 470, 477, 509, 518, 528, 556, 579, 582, 793, 798, 830, 837, 853, 858, 867, 877, 921, 928, 948, 970, 1010, 1019, 1663, 1703, 2991, 2993, 3300, 3325], "ζ = 1/4*": [51, 62, 104, 105, 122, 135, 138, 155, 156, 175, 178, 192, 202, 203, 220, 233, 234, 246, 247, 256, 256, 273, 278, 306, 322, 332, 347, 355, 367, 382, 395, 402, 477, 482, 510, 515, 533, 551, 576, 581, 794, 798, 833, 839, 848, 854, 872, 879, 923, 927, 958, 968, 1003, 1012, 1669, 1697, 2991, 2991, 3304, 3322], "ζ = 1/2": [89, 89, 117, 117, 123, 123, 156, 156, 172, 172, 188, 188, 204, 204, 226, 226, 239, 239, 250, 250, 258, 258, 291, 291, 328, 328, 348, 348, 372, 372, 394, 394, 486, 486, 512, 512, 544, 544, 575, 575, 797, 797, 838, 838, 848, 848, 878, 878, 925, 925, 969, 969, 999, 999, 1684, 1684, 2990, 2990, 3313, 3313]}}, "density_of_states": {"bin_width_cm-1": 200, "percent_of_modes": [21, 31, 15, 3, 19, 1, 0, 0, 3, 0, 0, 0, 0, 0, 2, 1, 3]}, "mean_frequency_cm-1": 670, "mean_frequency_by_element_cm-1": {"Ca": 225, "Zn": 189, "H": 1683, "Si": 585, "O": 466}, "debye_temperature_of_the_mean_frequency_K": 1285, "widest_gap_cm-1": 1275, "branch_groups": [{"branches": 32, "range_cm-1": [0, 422], "kinetic_energy_percent": {"O": 55, "Ca": 18, "Zn": 18}}, {"branches": 8, "range_cm-1": [468, 603], "kinetic_energy_percent": {"O": 80, "Si": 15}}, {"branches": 2, "range_cm-1": [781, 801], "kinetic_energy_percent": {"H": 85, "O": 13}}, {"branches": 4, "range_cm-1": [822, 861], "kinetic_energy_percent": {"H": 48, "O": 43}}, {"branches": 8, "range_cm-1": [867, 1038], "kinetic_energy_percent": {"O": 47, "Si": 27, "H": 26}}, {"branches": 2, "range_cm-1": [1662, 1707], "kinetic_energy_percent": {"H": 94}}, {"branches": 2, "range_cm-1": [2982, 3039], "kinetic_energy_percent": {"H": 93}}, {"branches": 2, "range_cm-1": [3298, 3328], "kinetic_energy_percent": {"H": 94}}], "zero_point_energy_meV_per_atom": 124.5, "vibrational_free_energy_meV_per_atom": {"50 K": 124, "100 K": 123, "200 K": 116, "298 K": 104, "600 K": 35, "1000 K": -104}, "vibrational_entropy_J_per_K_mol_atoms": {"50 K": 0.8, "100 K": 3.5, "200 K": 9.8, "298 K": 15.2, "600 K": 27.8, "1000 K": 38.6}, "isochoric_heat_capacity_J_per_K_mol_atoms": {"50 K": 2.0, "100 K": 6.2, "200 K": 11.9, "298 K": 15.4, "600 K": 20.1, "1000 K": 22.3}, "isochoric_specific_heat_at_298_K_J_per_g_K": 0.712, "mean_on_site_force_constant_N_per_m": {"Ca": 142, "Zn": 188, "H": 234, "Si": 730, "O": 331}, "rms_displacement_along_one_axis_at_298_K_Å": {"Ca": 0.083, "Zn": 0.084, "H": 0.147, "Si": 0.07, "O": 0.094}, "rms_displacement_along_one_axis_at_0_K_Å": {"Ca": 0.047, "Zn": 0.043, "H": 0.127, "Si": 0.042, "O": 0.059}, "rms_displacement_by_axis_at_298_K_Å": {"Ca": {"a": 0.086, "b": 0.083, "c": 0.08}, "Zn": {"a": 0.088, "b": 0.079, "c": 0.088}, "H": {"a": 0.139, "b": 0.147, "c": 0.153}, "Si": {"a": 0.069, "b": 0.071, "c": 0.069}, "O": {"a": 0.092, "b": 0.094, "c": 0.095}}}, "ground_state": {"method": "r²SCAN", "program": "dft", "energy_above_hull_meV_per_atom": 0, "magnetic_order": "none"}, "notes_on_the_results": {"notes": ["The zone's boundary is listed only where a wave doubles the cell. The softest mode there has 54% of its kinetic energy on Zn, 33% on O and 11% on Si, and moves the atoms mostly along c. O moves furthest."]}, "run_times": {"this_property": ["r²SCAN single point, 61 runs (20 atoms, 48 k-points): 15 to 21 s each on 4 vCPUs (AMD EPYC), summing to 17 min.", "r²SCAN single point, 480 runs: from 5 s (40 atoms, 24 k-points) to 85 s (120 atoms, 8 k-points) on 16 vCPUs, summing to 2.5 h.", "r²SCAN DFPT permittivity and Born charges with their ground state (20 atoms, 48 k-points, further k-points of its own for the field's response): 83 s on 4 vCPUs (Intel Xeon Platinum 8488C).", "phonopy, phonon spectrum and thermal properties from given force constants (20 atoms): 29 s on 4 vCPUs (Intel Xeon).", "phonopy, phonon density of states from given force constants (20 atoms): 12 s on 4 vCPUs (Intel Xeon).", "phonopy, phonon dispersion from given force constants (20 atoms): 2 s on 4 vCPUs (Intel Xeon).", "Together these used 41 vCPU-hours."]}}